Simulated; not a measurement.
{"formula": "BiSnF5", "space_group": "Cm", "property": "spin–orbit splittings at the band edges", "method": {"name": "r²SCAN with spin–orbit coupling", "program": "dft", "known_error": "In our tests on 11 semiconductors with no atom heavier than tellurium, r²SCAN's split-off energies were typically 5% under the measured ones (in Carrier and Wei, arXiv:cond-mat/0403409), while its gaps are usually too narrow, and its spin splittings have had only one test against measurement (Sakano et al., arXiv:1205.3005)."}, "notes": ["The bands, and so the gap, were made self-consistent with spin–orbit coupling, with no atom moved.", "Coordinates of k are in the reciprocal axes of the conventional cell.", "The remaining notes are on the crystal's structure and ground state.", "Without spin–orbit coupling, the gap in r²SCAN of a compound of Pb, Bi or Po can be far wider than the real one, as it is in PbTe and Bi₂Te₃.", "With spin–orbit coupling a gap in r²SCAN is usually too narrow, so it needn't be nearer the real one than the gap without."], "structure": {"cell": {"a": 7.909, "b": 3.826, "c": 7.828, "beta": 113.34}, "sites": [["Bi", "2a", 0, 0, 0], ["Sn", "2a", 0.3661, 0, 0.4793], ["F", "2a", 0.0601, 0, 0.3062], ["F", "2a", 0.2724, 0, 0.9838], ["F", "2a", 0.4879, 0, 0.7815], ["F", "2a", 0.6512, 0, 0.1352], ["F", "2a", 0.7818, 0, 0.5717]], "relaxed_in": "r²SCAN", "starting_structure": "a calculated one from the Alexandria database"}, "values": {"r²SCAN_gap_without_the_coupling_eV": 3.71, "r²SCAN_gap_with_the_coupling_eV": 2.82, "valence_top_at": "near k = (0.99, 0.28, 0)", "conduction_bottom_at": "near k = (0.97, 0, −0.07)", "valence_spin_splitting_meV": 8, "conduction_spin_splitting_meV": 36, "conduction_spin_splitting_coefficient_α_eV_Å": 0.28}, "ground_state": {"method": "r²SCAN", "program": "dft", "energy_above_hull_meV_per_atom": 67, "magnetic_order": "none"}, "notes_on_the_results": {"notes": ["Without the coupling, the conduction edge at the zone-boundary point k = (1, 0, 0) has three levels within 1.85 eV. With it, the second pair of levels there lies 1.30 eV higher than the first, and the third 2.67 eV higher. The closest fit to one threefold level has a split-off energy of 1.56 eV. That doesn't count as a value, since levels so far apart may be unrelated, and fit by chance.", "Without the coupling, the valence edge isn't a threefold level that lies clear of the other bands, so it gets no split-off energy.", "Spins at the valence edge: the band's two branches lie 8.4 meV apart. The edge is a valley away from the k-points at which time reversal makes them meet, so it has no linear coefficient.", "Spins at the conduction edge: the band's two branches lie 36 meV apart. The edge lies 0.074 Å⁻¹ from the zone-boundary point k = (1, 0, 0), where time reversal makes them meet, and 9.6 meV lower than the band there. Near that point they part by 2αk, with a linear coefficient α of 0.28 eV Å roughly along [1 0 1], 0.20 along [0 1 0], and next to nothing at right angles to both. The spins keep mostly to one axis, along [0 1 0]. Their component along it makes up 96% of their squared length, with each direction of k weighted by its splitting squared. But the spin–orbit field that splits the branches keeps less to one axis than the spins do, since they follow it more fully along some axes than along others. The field's share, which is the largest α² over the sum of α² along α's three principal axes, is 64%, and counts as the overall share. Rashba's pattern makes up 61% of the spins' squared length, with the same weights."]}, "run_times": {"this_property": ["r²SCAN+SOC single point with band energies (7 atoms, 100 k-points, with a search for the band edges over many further k-points): 20 s on 16 vCPUs (AMD EPYC)."]}}